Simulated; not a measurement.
{"formula": "Na6BeS4", "space_group": "P6_3mc", "property": "refractive index and optical absorption", "method": {"name": "r²SCAN by independent particles, moved to HSE06's gap, without excitons, local fields, phonons or spin–orbit coupling", "program": "dft", "known_error": "In our tests on 54 crystals with direct gaps over 1.2 eV, it missed the refractive index measured below the gap by 3% on average, while Abbe numbers were about a quarter too high, and absorption near the edge was often only half the measured."}, "notes": ["The onsets share the error of HSE06's gap. In our tests on 150 semiconductors to which it gave 1 to 4 eV, HSE06 missed the measured gap by 0.3 eV on average, and was up to about 1 eV too narrow in ionic ones.", "The remaining notes are on the crystal's structure and ground state.", "The gap in r²SCAN is typically 20 to 30% too narrow, by our tests."], "values": {"refractive_index_at_long_wavelengths": 1.92, "electronic_permittivity": 3.67, "refractive_index_at_589_nm": 1.98, "refractive_index_at_589_nm_by_polarisation": {"across c": 1.99, "along c": 1.97}, "birefringence_at_long_wavelengths": 0.012, "birefringence_at_589_nm": 0.015, "abbe_number": 18, "onset_of_direct_absorption_at_1_per_μm_eV": 3.62, "onset_above_band_gap_eV": 0.15, "onset_of_direct_absorption_at_10_per_μm_eV": 4.38, "direct_absorption_at_589_nm_per_μm": 0, "efficiency_of_an_ideal_solar_cell_0.5_μm_thick_by_direct_absorption_percent": 1.0}, "structure": {"cell": {"a": 8.688, "c": 6.775}, "sites": [["Na", "6c", 0.147, 0.853, 0], ["Na", "6c", 0.4718, 0.5282, 0.3176], ["Be", "2b", "1/3", "2/3", 0.7082], ["S", "2b", "1/3", "2/3", 0.0288], ["S", "6c", 0.1956, 0.8044, 0.6052]], "relaxed_in": "r²SCAN", "starting_structure": "a guess, made by putting other elements into another crystal's structure, and relaxing or resizing it with learned potentials"}, "ground_state": {"method": "r²SCAN", "program": "dft", "energy_above_hull_meV_per_atom": 5, "magnetic_order": "none"}, "notes_on_the_results": {"notes": ["Every transition is moved up by 0.47 eV, which makes the least direct gap 3.47 eV, as in HSE06. That is also its band gap.", "The transition across r²SCAN's least direct gap, at Γ, is allowed: its Kane energy 2|p|²/m is 1.32 eV, as a mean over polarisations (0.00 across c and 4.0 along c).", "Some polarisation reaches 1 per μm at 3.49 eV, and at 3.65 eV all of them do, a spread of 0.16 eV. By axis, it is first reached at 3.65 eV across c and 3.49 eV along c.", "Up to 10 eV, the mean ε₂, smoothed by 0.1 eV, has peaks of 5.9 at 6.5 eV and 6.5 at 8.5 eV."]}, "run_times": {"this_property": ["HSE06 single point with band energies (22 atoms, 36 k-points, bands at 2 k-points): 35 s on 16 vCPUs (Intel Xeon).", "r²SCAN single point with independent-particle optics (22 atoms, 4×4×4 k-mesh, 165 bands, k·p interpolation between the k-points): 97 s on 4 vCPUs (Intel Xeon).", "r²SCAN single point with independent-particle optics (22 atoms, 4×4×4 k-mesh, 1 k-point for the optics, 40 empty bands): 37 s on 4 vCPUs (Intel Xeon).", "Together these used 18 vCPU-minutes."]}}